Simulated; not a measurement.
{"formula": "Na5ReO6", "space_group": "C2/m", "property": "Seebeck coefficient against doping and temperature", "of": {"carriers": "holes"}, "method": {"name": "Boltzmann equation at a constant relaxation time, on HSE06's bands with spin–orbit coupling, as our own script fitted them to its levels and r²SCAN's", "program": "The DFT code and BoltzTraP2 26.3.1", "known_error": "In our only tests with gaps over 1 eV in r²SCAN, on three oxides and TiCoSb, whose gaps reach 2.2 eV, it fell short of all 14 measured coefficients, typically by a third."}, "notes": ["BoltzTraP2 interpolated the bands from 144 k-points that symmetry leaves distinct, and misses further points near the edges by about 1 meV.", "Each mass is that of one parabolic band with as many holes and the same conductivity or Seebeck coefficient.", "The values without an axis are for grains of all orientations side by side. In so low a symmetry the axes are the conductivity's principal ones, which are found anew at each doping and temperature.", "While one sign of carrier conducts, the coefficient depends on how the relaxation time changes with energy, and not on its length. The second set of values has scattering in proportion to the density of states, which in doped crystals missed measurements by more, nearly always falling short, and sometimes had the wrong sign.", "Doping only moves the Fermi level in the static crystal's bands, which is crude at 10²¹ per cm³. Phonon drag and polarons are left out, and whether the crystal can be so doped or so heated isn't calculated.", "The remaining notes are on the crystal's structure and ground state.", "The gap in r²SCAN is typically 20 to 30% too narrow, by our tests."], "caution": "Some of these results are doubtful; see the notes after them.", "values": {"net_doping_per_cm3": [1e+18, 1e+19, 1e+20, 1e+21], "seebeck_coefficient_microvolt_per_K": {"300 K": [873, 675, 477, 279], "600 K": [915, 717, 518, 319], "900 K": [937, 739, 541, 342]}, "seebeck_coefficient_with_scattering_by_density_of_states_microvolt_per_K": {"300 K": [853, 655, 457, 262], "600 K": [936, 738, 540, 343], "900 K": [982, 785, 587, 389]}, "seebeck_coefficient_by_axis_microvolt_per_K": {"best conducting": {"300 K": [872, 674, 476, 277], "600 K": [903, 705, 507, 307], "900 K": [922, 724, 525, 326]}, "second": {"300 K": [863, 665, 466, 268], "600 K": [912, 714, 515, 316], "900 K": [935, 737, 539, 340]}, "third": {"300 K": [896, 697, 499, 301], "600 K": [944, 746, 548, 349], "900 K": [966, 768, 570, 371]}}, "conductivity_over_relaxation_time_1e18_per_ohm_m_s": {"300 K": [0.0016, 0.017, 0.16, 1.6], "600 K": [0.0012, 0.012, 0.12, 1.2], "900 K": [0.00097, 0.0098, 0.097, 0.96]}, "conductivity_over_relaxation_time_by_axis_1e18_per_ohm_m_s": {"best conducting": {"300 K": [0.0024, 0.024, 0.24, 2.4], "600 K": [0.0017, 0.017, 0.17, 1.6], "900 K": [0.0013, 0.013, 0.13, 1.2]}, "second": {"300 K": [0.0016, 0.016, 0.16, 1.6], "600 K": [0.0011, 0.011, 0.11, 1.1], "900 K": [0.00091, 0.0091, 0.091, 0.9]}, "third": {"300 K": [0.00088, 0.0088, 0.088, 0.88], "600 K": [0.00079, 0.0079, 0.079, 0.79], "900 K": [0.00074, 0.0074, 0.074, 0.74]}}, "fermi_level_below_the_valence_band_top_eV": {"300 K": [-0.21, -0.15, -0.09, -0.03], "600 K": [-0.47, -0.35, -0.23, -0.11], "900 K": [-0.73, -0.55, -0.38, -0.19]}, "conductivity_mass_in_electron_masses": {"300 K": [17, 17, 17, 18], "600 K": [23, 23, 23, 24], "900 K": [29, 29, 29, 29]}, "seebeck_mass_in_electron_masses": {"300 K": [19, 19, 19, 18], "600 K": [13, 13, 13, 13], "900 K": [10, 10, 10, 10]}, "highest_power_factor_over_relaxation_time_1e10_W_per_m_K2_s": {"300 K": 12, "600 K": 12, "900 K": 11}, "doping_at_that_power_factor_per_cm3": {"300 K": 1e+21, "600 K": 1e+21, "900 K": 1e+21}, "seebeck_coefficient_at_that_power_factor_microvolt_per_K": {"300 K": 279, "600 K": 319, "900 K": 342}, "gap_of_these_bands_eV": 3.65}, "structure": {"cell": {"a": 5.639, "b": 9.668, "c": 5.564, "beta": 110.62}, "sites": [["Na", "2a", 0, 0, 0], ["Na", "4g", 0, 0.3271, 0], ["Na", "4h", 0, 0.1662, 0.5], ["Re", "2d", 0, 0.5, 0.5], ["O", "4i", 0.2968, 0, 0.7045], ["O", "8j", 0.2088, 0.3613, 0.7136]], "relaxed_in": "r²SCAN", "starting_structure": "a calculated one from the Materials Project"}, "ground_state": {"method": "r²SCAN", "program": "dft", "energy_above_hull_meV_per_atom": 0, "magnetic_order": "none"}, "notes_on_the_results": {"notes": ["The holes are so heavy that they may hop rather than move in bands, which the calculation assumes.", "The bands are r²SCAN's, corrected by a fit to HSE06's own levels at 50 k-points. Near the edges the fit misses a point that is left out of it by about 2 meV, on average.", "The bands have a gap of 3.65 eV, against a gap of 2.64 eV in r²SCAN with spin–orbit coupling.", "Within 0.3 eV of their top, the valence bands have maxima at the zone-boundary point k = (0.5, 0.5, −0.5) (one valley), at a point near k = (0.56, 0.01, −0.6) (2 valleys, 0.02 eV lower), at a point near k = (0.24, 1, −0.33) (2 valleys, 0.07 eV lower), at Γ (one valley, 0.22 eV lower) and further off at other points. Here k is in the reciprocal axes of the conventional cell. Valleys with a barrier of under 15 meV between them count as one.", "The highest power factor is sought among the dopings of 10¹⁷ to 10²¹ per cm³ that give the coefficient the carriers' own sign, and leave the Fermi level within 0.5 eV of the gap. At 300, 600 and 900 K it is still rising at one of those limits."]}, "run_times": {"this_property": ["r²SCAN+SOC single point with band energies, 4 runs (12 atoms, 4×4×4 k-mesh): from 5 s (bands at 10 k-points) to 18 s (bands at 78 k-points) on 16 vCPUs, summing to 45 s.", "Gaussian-process model of a hybrid's correction to the bands, 3 runs: 1 to 2 s each on 4 vCPUs (AMD EPYC), summing to 4 s.", "HSE06+SOC single point with band energies, 2 runs (12 atoms, 3×3×3 k-mesh, light settings): 44 s (bands at 18 k-points) and 49 s (bands at 22 k-points) on 16 vCPUs (AMD EPYC).", "BoltzTraP2, band interpolation and Boltzmann transport (12 atoms, 12 bands, 144 irreducible k-points): 6 s on 4 vCPUs (AMD EPYC).", "BoltzTraP2, band interpolation and search for valleys (12 atoms, 12 bands, 144 irreducible k-points): 3 s on 4 vCPUs (AMD EPYC).", "Together these used 38 vCPU-minutes."]}}